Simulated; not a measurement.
{"formula": "Bi2SnTe4", "space_group": "R-3m", "property": "band gap", "method": {"name": "HSE06, without phonons or spin–orbit coupling, but for the values that name the coupling", "program": "dft", "known_error": "In our tests on 56 compounds of Tl, Pb or Bi, HSE06 without spin–orbit coupling missed the measured gap by 0.5 eV on average, and was usually too wide."}, "notes": ["HSE06's band edges were sought on its k-mesh, at points where the ground state's bands lie at or near their edges, and where its own levels pointed to a narrower gap. So a place that symmetry doesn't fix is usually taken from those bands, and is only rough.", "The change that spin–orbit coupling makes to the gap is from HSE06 made self-consistent with it.", "In our tests on 16 gaps under 4 eV, HSE06 with the coupling was 0.2 eV narrower than measured on average, and it can be 1 eV narrower in an ionic crystal.", "Coordinates of k are in the reciprocal axes of the conventional cell."], "caution": "Some of these results are doubtful; see the notes after them.", "values": {"band_gap_eV": 0.83, "gap_type": "indirect, but nearly direct", "valence_top_at": "near k = (0.16, 0, 0.73)", "conduction_bottom_at": "zone-boundary point k = (0, 0, 1.5)", "least_direct_gap_eV": 0.84, "least_direct_gap_at": "zone-boundary point k = (0, 0, 1.5)", "band_gap_with_spin_orbit_eV": 0.0}, "structure": {"cell": {"a": 4.416, "c": 42.382}, "sites": [["Bi", "6c", 0, 0, 0.4253], ["Sn", "3a", 0, 0, 0], ["Te", "6c", 0, 0, 0.132], ["Te", "6c", 0, 0, 0.2897]], "relaxed_in": "r²SCAN+rVV10", "starting_structure": "a calculated one from the Materials Project"}, "ground_state": {"method": "r²SCAN+rVV10", "program": "dft", "energy_above_hull_meV_per_atom": 0, "band_gap_eV": 0.7, "band_gap_with_spin_orbit_eV": 0.0, "magnetic_order": "none"}, "notes_on_the_results": {"notes": ["At their nearest, the two edges' k-points lie 0.28 Å⁻¹ apart.", "With the coupling, any gap is under 0.05 eV.", "The remaining notes are on the crystal's structure and ground state.", "Learned potentials relaxed some other structures of this formula and put them higher, and DFT didn't calculate them, so one may still be lower."]}, "run_times": {"this_property": ["HSE06 single point with band energies, 2 runs (7 atoms, bands at 7 k-points): 16 s (64 k-points) and 39 s (100 k-points) on 16 vCPUs.", "HSE06+SOC single point with band energies (7 atoms, 64 k-points, bands at 2 k-points): 3.2 min on 32 vCPUs (AMD EPYC).", "Together these used 2.0 vCPU-hours."]}}